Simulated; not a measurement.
{"formula": "Cd5TeSe4", "space_group": "P3m1", "property": "surface energy and band edges", "of": {"face": "(1 0 -1 0)", "terminations": ["Cd5Te2Se3, with Cd5Se5 at 1.26 Å beneath it as cut", "Cd5Se5, with Cd5Te2Se3 at 1.26 Å beneath it as cut"]}, "method": {"name": "r²SCAN+rVV10 on a slab, with HSE06 for the band edges that are marked so", "program": "dft", "known_error": "In our tests on ten faces, ionisation energies were on average 0.4 eV off in HSE06 and 0.8 in r²SCAN, and up to 1.1 and 1.7 too low (MgO), and seven faces' affinities 0.3 and 0.4 eV off on average, and up to 0.9 and 1.2; the surface energy is untested."}, "notes": ["The cut breaks 5.1 Cd–Se (2.66 Å) and 1.3 Cd–Te (2.77 Å) bonds per nm², for the two new faces together.", "The slab's two sides differ, so its energy and stress are their means, and any pair of numbers is in the order of the terminations.", "The slab is bare and stoichiometric. A learned potential (PET-OMat) chose its cut and starting positions, from which r²SCAN+rVV10 relaxed it, with its middle held. A reconstruction may have been missed.", "The remaining notes are on the crystal's structure and ground state.", "The ground state's band edges weren't searched for again with spin–orbit coupling, so its gap with that may be too wide. The ground state's two gaps alone don't show whether spin–orbit coupling has inverted the bands.", "With spin–orbit coupling a gap in r²SCAN+rVV10 is usually too narrow, unless the bands are inverted, so it needn't be nearer the real one than the gap without."], "caution": "Some of these results are doubtful; see the notes after them.", "values": {"mean_surface_energy_J_per_m2": 0.39, "ionisation_energy_eV": [5.43, 5.37], "electron_affinity_eV": [5.0, 4.93], "ionisation_energy_hse06_eV": [5.66, 5.58], "electron_affinity_hse06_eV": [4.8, 4.72], "mean_tensile_surface_stress_averaged_over_directions_N_per_m": 0.2, "outer_atoms_move_out_from_slab_middle_A": [{"Cd": {"least": -0.76, "greatest": -0.61}, "Te": 0.6, "Se": 0.08}, {"Cd": {"least": -0.73, "greatest": -0.48}, "Se": 0.12}]}, "structure": {"cell": {"a": 4.374, "c": 35.711}, "sites": [["Cd", "1a", 0, 0, 0], ["Cd", "1a", 0, 0, 0.1949], ["Cd", "1a", 0, 0, 0.3898], ["Cd", "1a", 0, 0, 0.5847], ["Cd", "1a", 0, 0, 0.7922], ["Cd", "1b", "1/3", "2/3", 0.0975], ["Cd", "1b", "1/3", "2/3", 0.2923], ["Cd", "1b", "1/3", "2/3", 0.4872], ["Cd", "1b", "1/3", "2/3", 0.6817], ["Cd", "1b", "1/3", "2/3", 0.8895], ["Te", "1a", 0, 0, 0.7133], ["Te", "1a", 0, 0, 0.921], ["Se", "1a", 0, 0, 0.1207], ["Se", "1a", 0, 0, 0.3155], ["Se", "1a", 0, 0, 0.5104], ["Se", "1b", "1/3", "2/3", 0.0233], ["Se", "1b", "1/3", "2/3", 0.2181], ["Se", "1b", "1/3", "2/3", 0.413], ["Se", "1b", "1/3", "2/3", 0.6078], ["Se", "1b", "1/3", "2/3", 0.8156]], "relaxed_in": "r²SCAN+rVV10", "starting_structure": "a calculated one from the Alexandria database", "slab": {"atoms": 100, "thickness_A": 18.9, "surface_cell": {"a": 4.37, "b": 35.71, "gamma": 90.0}}}, "ground_state": {"method": "r²SCAN+rVV10", "program": "dft", "energy_above_hull_meV_per_atom": 12, "magnetic_order": "none"}, "notes_on_the_results": {"notes": ["The values leave out spin–orbit coupling, which takes the crystal's gap from 0.43 to 0.18 eV, and can move both band edges. If it inverts the bands, the real face may have states that cross the gap.", "The remaining notes are on the crystal's structure and ground state.", "In r²SCAN+rVV10, a gap as narrow as this crystal's is often half the real one, or less."]}, "run_times": {"this_property": ["The learned potential PET-OMat, first guess at the structure, which DFT may not use (20 atoms): 7 s on 4 vCPUs (Intel Xeon).", "The learned potential PET-OMat, screening and relaxations of candidate slabs, 4 runs (at most 128 atoms): from 46 s (1 face) to 9.7 min (15 faces) on 16 vCPUs, summing to 18 min.", "r²SCAN+rVV10 relaxation in a fixed cell (100 atoms, 3 k-points, cell with vacuum, 4 steps): 8 s on one H100 GPU.", "r²SCAN+rVV10 single point (100 atoms, 4 k-points, cell with vacuum): 8 s on one H100 GPU.", "r²SCAN+rVV10 single point, 2 runs (20 atoms): 69 s (64 k-points) and 2.1 min (63 k-points) on 4 vCPUs.", "r²SCAN+rVV10 single point (20 atoms, 468 k-points): 2.4 min on 16 vCPUs (AMD EPYC).", "r²SCAN+rVV10 relaxation in a fixed cell, 3 runs (cell with vacuum): from 5.0 min (100 atoms, 6 k-points, 6 steps) to 9.7 min (160 atoms, 3 k-points, 5 steps) on 16 vCPUs (Intel Xeon), summing to 20 min.", "r²SCAN+rVV10 single point, 16 runs: from 55 s (20 atoms, 63 k-points) to 11 min (100 atoms, 26 k-points, cell with vacuum) on 16 vCPUs, summing to 66 min.", "r²SCAN+rVV10 single point, 4 runs (200 atoms, cell with vacuum): from 5.3 min (4 k-points) to 18 min (14 k-points) on 32 vCPUs (Intel Xeon), summing to 45 min.", "r²SCAN+rVV10 single point with band energies, 2 runs (cell with vacuum): 12 min (100 atoms, 7 k-points, bands at 15 k-points) and 22 min (160 atoms, 4 k-points, bands at 11 k-points) on 16 vCPUs (Intel Xeon).", "r²SCAN+rVV10 single point with band energies, 2 runs (20 atoms, bands at 1 k-point): 37 s (36 k-points) and 45 s (49 k-points) on 4 vCPUs (Intel Xeon).", "HSE06 single point (20 atoms, 36 k-points): 2.1 min on 16 vCPUs (AMD EPYC).", "HSE06 single point (60 atoms, 4 k-points, cell with vacuum): 14 min on 16 vCPUs (Intel Xeon).", "Together these used 66 vCPU-hours and 16 s of an H100.", "These runs were for 6 cuts of its faces together."]}}